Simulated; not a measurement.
{"formula": "C3H6CdO6", "space_group": "C2/c", "property": "relaxed structure and formation energy", "method": {"name": "r²SCAN+rVV10", "program": "dft", "known_error": "On molecular and organic crystals with hydrogen in our tests, none with a Hubbard U, it put 14 formation energies 0.1 eV per atom below their measured enthalpies, and made volumes 5% too small, on average. Its competing phases and elements may have used any of our builds. Put on one zero, their energies agreed within 0.13 meV per atom in nine of ten, but about one magnetic run in fifty ended in another state."}, "notes": ["The hull is built from a list of measured and predicted phases of these elements, in the same method. Most of those were relaxed by a learned potential and then loosely by DFT, which in a few left the potential's cell as it was.", "The formation energy leaves out zero-point energy, which matters with so much hydrogen.", "An organic compound can lie far above the hull and still keep, since its bonds change only over high barriers.", "The groups are judged by their atoms' distances, and leave out bonds to metals.", "A label such as Cd1 counts that element's sites, in the structure's order.", "The formation energy is relative to hcp Cd, H₂ molecules, graphite and O₂ molecules.", "Another structure of this formula may hold other molecules, as an isomer does, and then isn't a form of the same compound.", "The gap in r²SCAN+rVV10 is typically 20 to 30% too narrow, by our tests."], "values": {"formation_energy_eV_per_atom": -1.009, "energy_above_hull_meV_per_atom": 75, "cohesive_energy_eV_per_atom": 4.48, "band_gap_eV": 4.75, "gap_is_direct": true, "least_direct_gap_eV": 4.75, "density_g_per_cm3": 2.7, "volume_Å3_per_atom": 9.64, "magnetic_order": "none", "covalent_groups_of_non_metals_per_formula_unit": {"H2O": 2, "C3H2O4": 1}, "dimensions_of_bonding": 2, "is_polar": false, "nearest_neighbours_Å": {"H–O": 0.97, "H–C": 1.09, "C–O": 1.26, "Cd–O": 2.24}, "neighbours": {"Cd1": "6 O (2 at 2.24, 2 at 2.29 and 2 at 2.33 Å) [CdO₆ octahedron, angles 84 to 96°]", "Cd2": "8 O (4 at 2.31, 2 at 2.36 and 2 at 2.72 Å)", "H1 and H2": "1 O at 0.98 Å, facing 1 O at 1.71 to 1.74 Å (O–H···O 158 to 169°)", "H3": "1 O at 0.97 Å, facing 1 O at 2.13 Å (O–H···O 150°)", "H4 and H6": "1 C at 1.09 Å", "H5": "1 O at 0.98 Å, facing 1 O at 1.80 Å (O–H···O 156°)", "C1 and C2": "2 O at 1.26 Å (121 to 124° apart) and 1 C at 1.51 to 1.52 Å", "C3": "2 H at 1.09 Å (110° apart) and 2 C at 1.51 and 1.52 Å (C–C–C 111°)", "O1, O3 and O6": "1 C at 1.26 Å and 1 Cd at 2.31 to 2.33 Å (C–O–Cd 103 to 133°)", "O2 and O4": "2 H at 0.97 to 0.98 Å (107 to 109° apart) and 1 Cd at 2.29 to 2.36 Å", "O5": "1 C at 1.26 Å and 2 Cd at 2.24 and 2.72 Å"}, "shortest_distances_of_other_pairs_Å": {"Cd–C": 2.88}, "lowest_mixture_of_other_formulas": [{"formula": "H2O", "space_group": "R-3", "share_of_atoms": 0.562, "formation_energy_eV_per_atom": -1.067, "structure_is_from": "the Materials Project"}, {"formula": "CdCO3", "space_group": "R-3c", "share_of_atoms": 0.312, "formation_energy_eV_per_atom": -1.547, "structure_is_from": "the Materials Project"}, {"formula": "C", "share_of_atoms": 0.125}], "energy_above_that_mixture_meV_per_atom": 75}, "measured": ["Measured at an unlisted temperature: a = 14.680 Å, b = 7.279 Å, c = 13.198 Å and β = 116.02° (Fu et al., Acta Crystallographica E, 2006; COD 2208998). The relaxed volume is 2.6% smaller. In the measured cell, the relaxed fractional coordinates put the farthest atom 0.42 Å from its measured place.", "Measured: volume 9.90 Å³/atom (293 K, diffraction)."], "structure": {"cell": {"a": 14.846, "b": 7.12, "c": 12.849, "beta": 114.71}, "sites": [["Cd", "4c", 0.25, 0.25, 0], ["Cd", "4e", 0, 0.1112, 0.25], ["H", "8f", 0.0468, 0.1983, 0.9667], ["H", "8f", 0.1031, 0.2537, 0.0973], ["H", "8f", 0.1149, 0.0929, 0.4926], ["H", "8f", 0.1374, 0.4033, 0.6288], ["H", "8f", 0.1354, 0.2844, 0.4435], ["H", "8f", 0.2499, 0.3505, 0.7497], ["C", "8f", 0.1248, 0.1908, 0.7399], ["C", "8f", 0.1529, 0.4672, 0.2863], ["C", "8f", 0.17, 0.3699, 0.7196], ["O", "8f", 0.0445, 0.1335, 0.6627], ["O", "8f", 0.0836, 0.2, 0.4444], ["O", "8f", 0.1067, 0.3274, 0.2285], ["O", "8f", 0.1119, 0.1966, 0.0325], ["O", "8f", 0.1673, 0.1025, 0.8332], ["O", "8f", 0.1852, 0.4781, 0.394]], "relaxed_in": "r²SCAN+rVV10", "before_relaxation": {"source": "a measured one from the Crystallography Open Database", "space_group": "C2/c", "cell": {"a": 14.68, "b": 7.279, "c": 13.198, "beta": 116.02}, "sites": [["Cd", "4c", 0.25, 0.25, 0], ["Cd", "4e", 0, 0.1305, 0.25], ["H", "8f", 0.051, 0.199, 0.972], ["H", "8f", 0.094, 0.274, 0.076], ["H", "8f", 0.131, 0.126, 0.48], ["H", "8f", 0.1333, 0.3768, 0.6402], ["H", "8f", 0.136, 0.295, 0.453], ["H", "8f", 0.2387, 0.3373, 0.742], ["C", "8f", 0.1259, 0.1726, 0.7433], ["C", "8f", 0.1511, 0.4863, 0.2842], ["C", "8f", 0.1668, 0.3512, 0.7204], ["O", "8f", 0.0501, 0.1012, 0.6654], ["O", "8f", 0.093, 0.2105, 0.4431], ["O", "8f", 0.1022, 0.3523, 0.2265], ["O", "8f", 0.1051, 0.2384, 0.023], ["O", "8f", 0.1689, 0.0972, 0.8393], ["O", "8f", 0.1891, 0.4916, 0.3904]]}}, "notes_on_the_results": {"notes": ["DFT reaches this structure both by itself and after a learned potential has taken the relaxation's first steps. No distortion of lower symmetry was looked for, except any that an order of spins or orbitals brings, so the crystal may be unstable against one.", "Through its 6 O, Cd1 shares corners with 2 Cd (Cd–O–Cd 133°). Through its 8 O, Cd2 shares corners with 2 Cd. That count leaves out C.", "The strongest bonds, judged by their lengths, form layers, and the shortest contact between those is H–O at 1.74 Å. Between atoms other than H it is O–O at 2.72 Å.", "Another structure of this formula, in space group R-3, lies 1 meV per atom below the crystal, which counts as a tie, and its volume is about 7% larger.", "No moments survive from a start with parallel spins.", "The band gap is direct, at Γ."]}, "run_times": {"relaxation_and_ground_state": ["The learned potential PET-MAD, first guess at the structure, which DFT may not use (64 atoms): 26 s on 4 vCPUs (Intel Xeon).", "r²SCAN+rVV10 single point, 2 runs (64 atoms, spin-polarised): 17 s (24 k-points) and 17 s (25 k-points) on 16 vCPUs (AMD EPYC).", "r²SCAN+rVV10 relaxation, 4 runs (64 atoms): from 10 s (15 k-points, 3 steps) to 36 s (24 k-points, 12 steps) on 16 vCPUs (AMD EPYC), summing to 96 s.", "r²SCAN+rVV10 single point with band energies, 2 runs (64 atoms, 25 k-points): 9 s (bands at 6 k-points) and 21 s (bands at 60 k-points) on 16 vCPUs (AMD EPYC).", "Together these used 44 vCPU-minutes."]}}